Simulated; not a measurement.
{"formula": "CdMnCl4", "space_group": "R-3m", "property": "refractive index and optical absorption", "method": {"name": "r²SCAN+U+rVV10 by independent particles, moved to HSE06's gap, without excitons, local fields, phonons or spin–orbit coupling", "program": "dft", "known_error": "We have no test on magnets, and in our tests on 54 other crystals with direct gaps over 1.2 eV, it missed the refractive index measured below the gap by 3% on average."}, "notes": ["In a magnet one shift for all transitions is crude, and those within an ion's own shell, which colour many such crystals, are missing. Local fields would lower the index and the absorption most for light polarised perpendicular to its layers. In our tests on four layered semiconductors, that index less the one within the layers was 0.2 to 0.6 too high, so a large birefringence may be half the real one, and a small one many times too small or of the wrong sign.", "The onsets share the error of HSE06's gap. We have no test on such salts of divalent manganese, and in our tests on ten ionic halides without moments, to which it gave 4 to 6 eV, HSE06 was 1.1 to 2.6 eV narrower than the measured band gap.", "The remaining notes are on the crystal's structure and ground state.", "In our tests on five chlorides and bromides, the gap in r²SCAN with a U was up to 1.5 eV too narrow.", "r²SCAN+U+rVV10 can choose the wrong magnetic order, or give one to a crystal that really has none."], "caution": "The crystal's structure or ground state is in some doubt; see the notes after the results.", "structure": {"cell": {"a": 3.76, "c": 34.96}, "sites": [["Cd", "3a", 0, 0, 0], ["Mn", "3b", 0, 0, 0.5], ["Cl", "6c", 0, 0, 0.2055], ["Cl", "6c", 0, 0, 0.3755]], "relaxed_in": "r²SCAN+U+rVV10 (U = 1.7 eV on Mn)", "starting_structure": "a calculated one, made by putting other elements into a structure from the Materials Project or the Crystallography Open Database and relaxing it with the learned potential PET-OMat"}, "values": {"refractive_index_at_long_wavelengths": 1.83, "electronic_permittivity": 3.35, "refractive_index_at_589_nm": 1.86, "refractive_index_at_589_nm_by_polarisation": {"across c": 1.88, "along c": 1.83}, "birefringence_at_long_wavelengths": 0.04, "birefringence_at_589_nm": 0.043, "abbe_number": 39, "onset_of_direct_absorption_at_1_per_μm_eV": 5.53, "onset_above_band_gap_eV": 1.04, "onset_of_direct_absorption_at_10_per_μm_eV": 6.05, "direct_absorption_at_589_nm_per_μm": 0, "efficiency_of_an_ideal_solar_cell_0.5_μm_thick_by_direct_absorption_percent": 0.0}, "ground_state": {"method": "r²SCAN+U+rVV10", "program": "dft", "energy_above_hull_meV_per_atom": 4, "magnetic_order": "ferromagnetic", "kind_of_order_is_decided_in_this_method": false}, "notes_on_the_results": {"notes": ["Every transition is moved up by 0.79 eV, which makes the least direct gap 4.48 eV, as in HSE06. That is also its band gap.", "The transition across r²SCAN+U+rVV10's least direct gap, at Γ, is forbidden or nearly so: its Kane energy 2|p|²/m is under 0.01 eV. The first transition at that point whose mean Kane energy is 1 eV or more lies 1.06 eV higher.", "Direct absorption that is under 1 per μm, but can still matter in a thick piece, begins at the least direct gap of 4.48 eV.", "Some polarisation reaches 1 per μm at 5.50 eV, and at 5.64 eV all of them do, a spread of 0.14 eV. By axis, it is first reached at 5.64 eV across c and 5.50 eV along c.", "Up to 11 eV, the mean ε₂, smoothed by 0.1 eV, has peaks of 4.8 at 7.8 eV and 5.5 at 8.7 eV.", "The remaining notes are on the crystal's structure and ground state.", "The magnetic order is undecided, since the lowest states are too close to rank with confidence.", "The gap depends on the order: in r²SCAN+U+rVV10 and on the same k-points, another state, with opposed spins and no net moment, has a gap that is 0.05 eV wider."]}, "run_times": {"this_property": ["HSE06 single point with band energies (6 atoms, 49 k-points, bands at 3 k-points, spin-polarised): 19 s on 16 vCPUs (Intel Xeon).", "r²SCAN+U+rVV10 single point with independent-particle optics (6 atoms, 338 k-points, 169-point k-mesh for the optics, 66 bands, k·p interpolation between the k-points, spin-polarised): 1.7 min on 4 vCPUs (Intel Xeon).", "r²SCAN+U+rVV10 single point with independent-particle optics (6 atoms, 338 k-points, 1 k-point for the optics, 20 empty bands, spin-polarised): 82 s on 4 vCPUs (Intel Xeon).", "Together these used 17 vCPU-minutes."]}}